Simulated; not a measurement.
{"formula": "LaCe3O4", "space_group": "Pm-3m", "property": "band gap", "method": {"name": "HSE06, without phonons or spin–orbit coupling", "program": "dft", "known_error": "In our tests HSE06 left no gap in two magnets that are measured to have one of about 1 eV or more."}, "notes": ["The calculation keeps the crystal's symmetry, so it could miss a gap that needs orbitals or charges to order, or atoms to pair.", "The remaining notes are on the crystal's structure and ground state.", "r²SCAN+U can choose the wrong magnetic order, or give one to a crystal that really has none."], "caution": "The crystal's structure or ground state is in some doubt; see the notes after the results.", "values": {"band_gap_eV": 0.0, "sizes_of_the_largest_moments_within_atomic_spheres_μB": {"Ce": 0.99}}, "structure": {"cell": {"a": 5.086}, "sites": [["La", "1a", 0, 0, 0], ["Ce", "3c", 0, 0.5, 0.5], ["O", "1b", 0.5, 0.5, 0.5], ["O", "3d", 0.5, 0, 0]], "relaxed_in": "r²SCAN+U (U = 1 eV on Ce)", "starting_structure": "a calculated one from the Alexandria database"}, "ground_state": {"method": "r²SCAN+U", "program": "dft", "energy_above_hull_meV_per_atom": 6, "band_gap_eV": 0.0, "magnetic_order": "antiferromagnetic", "kind_of_order_is_decided_in_this_method": false}, "notes_on_the_results": {"notes": ["The remaining notes are on the crystal's structure and ground state.", "The magnetic order is undecided, since the lowest states are too close to rank with confidence.", "The crystal comes out as a metal with its U, which suits insulators: a U favours moments, and an order of charges or orbitals that would open a gap can be missed."]}, "run_times": {"this_property": ["HSE06 single point with band energies, with its SCF unconverged (16 atoms, 64 k-points, bands at 5 k-points, spin-polarised): 2.6 min on 16 vCPUs (Intel Xeon).", "HSE06 single point with band energies, 2 runs (16 atoms, 64 k-points, bands at 5 k-points, spin-polarised): 7.8 to 18 min each on 16 vCPUs (Intel Xeon).", "PBEsol+U single point, 2 runs (16 atoms, 8 k-points, spin-polarised): 19 to 23 s each on 4 vCPUs (Intel Xeon).", "PBEsol+U search for the lowest filling of the orbitals (16 atoms, 8 k-points, spin-polarised, light settings): 42 s on 4 vCPUs (Intel Xeon).", "Together these used 7.8 vCPU-hours."]}}